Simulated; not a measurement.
{"formula": "BaPdSb", "space_group": "I4_1md", "property": "electric field gradients and quadrupole couplings", "method": {"name": "r²SCAN+rVV10", "program": "our DFT code", "known_error": "In our tests on 74 crystals, 83 quadrupole couplings of various elements lay typically 10% from the measured ones, and within 25% four times in five, though small ones can be far off."}, "notes": ["The gradients are for atoms at rest. Vzz is the tensor's principal value of largest size. A coupling is the size of eQVzz/h, for the isotope's tabulated quadrupole moment Q (Stone, IAEA, INDC(NDS)-0833, 2021).", "Spin–orbit coupling is left out, which can move the gradients at and beside Sb. In our tests it moved some heavy elements' by next to nothing, and Bi's in Bi₂Se₃ by over half.", "The gradient at Pd is what is left of large parts that cancel. In our repeats of gradients over 0.3 × 10²¹ V/m² that passed our other checks, our DFT code's and VASP's sizes differed by over a quarter at 3 of 36 sites of Pd and 12 of 55 of Pt."], "caution": "Some of these results are doubtful; see the notes after them.", "structure": {"cell": {"a": 4.684, "c": 15.947}, "sites": [["Ba", "4a", 0, 0, 0], ["Pd", "4a", 0, 0, 0.4143], ["Sb", "4a", 0, 0, 0.5817]], "relaxed_in": "r²SCAN+rVV10", "starting_structure": "a calculated one from the Alexandria database"}, "values": {"sites": {"Ba": {"Vzz_1e21_V_per_m2": -3.25, "asymmetry": 0.18, "isotope": "137Ba", "quadrupole_coupling_size_MHz": 18.5, "highest_NQR_line_MHz": 9.31}, "Pd": {"Vzz_1e21_V_per_m2": 9.86, "asymmetry": 0.08, "isotope": "105Pd", "quadrupole_coupling_size_MHz": 157, "highest_NQR_line_MHz": 47.1}, "Sb": {"Vzz_1e21_V_per_m2": -8.28, "asymmetry": 0.33, "Vzz_axis": "at right angles to c", "isotope": "121Sb", "quadrupole_coupling_size_MHz": 109, "highest_NQR_line_MHz": 31.9}}}, "ground_state": {"method": "r²SCAN+rVV10", "program": "our DFT code", "energy_above_hull_meV_per_atom": 0, "magnetic_order": "none"}, "notes_on_the_results": {"notes": ["By Löwdin's projections, Sb's p orbital along the axis of Vzz holds 1.29 electrons, and the two across it 1.19 each on average. These counts move charge from anions to cations, so they compare only between sites with like neighbours, and to about 0.03 electron. In our tests an imbalance of under 0.2 electron followed the gradient poorly.", "At Ba and Pd, a coarser mesh of k-points may change the gradient by up to a quarter, or by 0.04 × 10²¹ V/m² where it is small."]}, "run_times": {"this_property": ["Our DFT code, r²SCAN+rVV10 single point with electric field gradients (6 atoms, 2,352 k-points): 20 s on 16 vCPUs (AMD EPYC).", "Our DFT code, r²SCAN+rVV10 single point with electric field gradients (6 atoms, 1,125 k-points): 36 s on 4 vCPUs (AMD EPYC).", "Our DFT code, r²SCAN+rVV10 single point (6 atoms, 512 k-points): 39 s on 4 vCPUs (AMD EPYC).", "Together these used 10 vCPU-minutes."]}}